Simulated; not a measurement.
{"formula": "C14H8AuFeN7", "space_group": "C2/m", "property": "Mössbauer parameters", "of": {"nucleus": "57Fe"}, "method": {"name": "r²SCAN+rVV10", "program": "dft", "known_error": "In our tests its isomer shifts missed 37 measured ones by 0.07 mm/s on average, and its splittings were typically a quarter off, but far more in FeSi, FeP and FeSe and where d orbitals are nearly degenerate."}, "notes": ["The parameters are for atoms at rest. Velocities are for the γ ray of 14.41 keV. The splitting has the sign of eQVzz, for the excited level's tabulated quadrupole moment Q of +160 mb (Stone, IAEA, INDC(NDS)-0833, 2021).", "The isomer shift is against α-iron, at room temperature, from the density at the nucleus by a straight line that is fitted to the measured shifts of 37 sites.", "Spin–orbit coupling is left out, which can move the gradients at and beside Au. In our tests it moved some heavy elements' by next to nothing, and Bi's in Bi₂Se₃ by over half.", "The remaining notes are on the crystal's structure and ground state.", "The gap in r²SCAN+rVV10 is typically 20 to 30% too narrow, by our tests."], "values": {"sites": {"Fe": {"isomer_shift_mm_per_s": 0.3, "quadrupole_splitting_mm_per_s": -0.45, "Vzz_1e21_V_per_m2": -2.66, "asymmetry": 0.23, "Vzz_axis": "at 90° to its shortest bond (to N)"}}}, "structure": {"cell": {"a": 11.238, "b": 15.065, "c": 9.977, "beta": 124.3}, "sites": [["Fe", "4i", 0.2115, 0, 0.141], ["Au", "4i", 0.1813, 0, 0.6216], ["C", "4i", 0.188, 0, 0.4293], ["C", "4i", 0.1972, 0, 0.828], ["C", "8j", 0.0158, 0.3818, 0.6832], ["C", "8j", 0.0203, 0.223, 0.6859], ["C", "8j", 0.0576, 0.3017, 0.3631], ["C", "8j", 0.1116, 0.1762, 0.0759], ["C", "8j", 0.1692, 0.228, 0.7801], ["C", "8j", 0.235, 0.3108, 0.8228], ["N", "4g", 0, 0.2327, 0], ["N", "4i", 0.2046, 0, 0.3244], ["N", "4i", 0.2127, 0, 0.9533], ["N", "8j", 0.0711, 0.0905, 0.0484], ["N", "8j", 0.1592, 0.3885, 0.7745], ["H", "8j", 0.0331, 0.1589, 0.3471], ["H", "8j", 0.0445, 0.4429, 0.3551], ["H", "8j", 0.1742, 0.303, 0.4356], ["H", "8j", 0.2368, 0.1694, 0.8244]], "relaxed_in": "r²SCAN+rVV10", "starting_structure": "a measured one from the Crystallography Open Database"}, "ground_state": {"method": "r²SCAN+rVV10", "program": "dft", "energy_above_hull_meV_per_atom": 211, "magnetic_order": "none"}, "notes_on_the_results": {"notes": ["By Löwdin's projections, Fe's d orbitals hold 6.62 electrons, and dxy + dx²−y² − (dxz + dyz)/2 − dz² is −0.21, with z along the axis of Vzz. These counts move charge from anions to cations, so they compare only between sites with like neighbours, and to about 0.03 electron. A positive imbalance makes Vzz more positive, but uneven p orbitals, which aren't counted, often outweigh it.", "The remaining notes are on the crystal's structure and ground state.", "Its volume ends 6% smaller than in the measured structure from which it began. The calculation leaves out thermal and zero-point expansion."]}, "run_times": {"this_property": ["r²SCAN+rVV10 single point with electric field gradients (62 atoms, 60 k-points): 39 s on 16 vCPUs (AMD EPYC).", "r²SCAN+rVV10 single point (62 atoms, 60 k-points): 44 s on 16 vCPUs (AMD EPYC).", "Together these used 22 vCPU-minutes."]}}